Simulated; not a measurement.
{"what": "The passage of one Ni atom through graphene with no defect.", "series": ["Metals through graphene with no defect (the metal changes)", "Ni through graphene with no defect, under biaxial tension (the strain changes)", "Ni through openings in graphene (the opening changes)", "Ni through sheets with no defect (the sheet changes)"], "method": "Plane-wave PAW DFT in our DFT code, with a smooth cutoff about 480 eV, Gaussian smearing of 0.05 eV, a dipole correction and a search for lower electronic states at each minimum and top. Structures, and every value that names no other method, are from r²SCAN+rVV10 on a shifted 2×2 k-mesh, at its own lattice constant. The values of HSE06+rVV10, rev-vdW-DF2, RPBE are single points at those structures, and not their own minima or saddles. HSE06's rVV10 has our DFT code's own fitted damping. RPBE has no dispersion. Each value under energies includes the change that r²SCAN+rVV10 gave on a shifted 4×4 k-mesh. The periodic cell is neutral, with one guest, and the sheet free-standing, with no substrate, metal film or field. Energies are static, with no zero-point or thermal terms, and with collinear spin and no spin–orbit coupling.", "search": "The learned potential PET-MAD-S 1.6 proposed the structures: it dropped the atom on up to ten spots of each face (or of one, where they're alike) and put it at 16 random places in the sheet, all within 2.3 Å of the cell's middle, and relaxed 10 ways through, of which 1 had its minima relaxed in DFT. The minima and tops given here were then relaxed in r²SCAN+rVV10, with every atom free and the cell fixed, the tops by a climbing elastic band. The atom was also dropped on any of the usual sites that those lacked in r²SCAN+rVV10 itself. The path is the lowest over all those hops, which may be joined through copies by symmetry. Hops that looked far lower than the highest weren't climbed. No path was tried on which the atom stays behind in place of one of the sheet's, so a lower route may exist.", "lab_check": "The barriers are unchecked, as we found no measured one for a metal's passage through a known opening. Against related measurements, mostly on supported sheets or bulk crystals, r²SCAN+rVV10 missed two of our marks. Taking a top under the free atom's energy plus 0.3 eV as passable, it gave 4 of 5 reported outcomes (3 of them inferred with DFT's help), but not the only one that was blocked, Au at bilayer silica. For K on graphene it gave a binding 46% (0.46 eV) stronger, and a height just over 7% lower, than those on graphite, against marks of 25% and 7%. It met our marks on 6 bond lengths in graphene's holes (1.2% off on average; 4 are EXAFS fits of N-doped carbon powders) and on adatoms' sites and magnetism (5 of 6 right, but not Co's site).", "known_errors": "The search can miss a lower path or minimum. A second one, with other random starts and twice the effort, moved 5 of 58 random cases' barriers by over 0.1 eV: one down by 0.4 eV (53%), and four up by 8 to 14%. Another learned potential led DFT to a barrier over 0.1 eV lower in 2 of 27 (by 4 to 5%), and to such a deeper minimum in 1 of 28 (by 7% of its binding). Cells about twice as large moved 10 barriers by 0.05 eV on average (1.5% of their mean, but 45% of the smallest), and their binding energies by up to 7%, though the cases that depend most on the k-mesh weren't among them. In 4 cases VASP, on the same structures, differed by up to 0.02 eV in the barrier (at most 8%) and up to 0.13 eV in the binding energy (29% of that one).", "definitions": "A minimum counts if the guest has pulled none of the sheet's atoms from its place, or else only where no other was found. A landing is the lowest such one that an atom dropped from that side relaxed into, which can lie within the sheet, or at which the proposed paths stopped at over 0.5 Å from the middle on that side, if the way from there has the same top. A barrier is the path's top over that landing, so it leaves out the energy to get away again afterwards. The binding energy is the free atom's and the empty sheet's, less that of the deepest minimum that counts, which needn't lie on the path. A height is over the sheet's middle plane, as that lies about the atom. The solid metal is fcc Ni.", "empty_sheet": {"cell": "C72", "unstrained_lattice_constant_A": 2.455, "faces_are_alike": true, "widest_straight_channel_radius_to_the_nuclei_A": 1.42, "buckling_A": 0.02, "cell_moment_muB": {"r²SCAN+rVV10": 0.0, "HSE06+rVV10": 0.0, "rev-vdW-DF2": 0.0, "RPBE": 0.0}, "work_function_of_the_upper_face_eV": 4.26}, "free_atom_moment_muB": {"r²SCAN+rVV10": 2.0, "HSE06+rVV10": 2.0, "rev-vdW-DF2": 2.0, "RPBE": 2.0}, "energies": {"barrier_from_above_eV": {"r²SCAN+rVV10": 8.36, "HSE06+rVV10": 9.19, "rev-vdW-DF2": 8.19, "RPBE": 7.92}, "binding_energy_eV": {"r²SCAN+rVV10": 1.19, "HSE06+rVV10": 0.57, "rev-vdW-DF2": 1.51, "RPBE": 0.75}, "top_over_the_free_atom_eV": {"r²SCAN+rVV10": 7.17, "HSE06+rVV10": 8.62, "rev-vdW-DF2": 6.68, "RPBE": 7.16}, "deepest_minimum_over_the_solid_metal_eV": {"r²SCAN+rVV10": 3.66}, "top_over_the_solid_metal_eV": {"r²SCAN+rVV10": 12.02}}, "agreement": {"barrier_from_above": "The 4 functionals span 1.27 eV (15% of r²SCAN+rVV10's value), and agree on the sign.", "binding_energy": "The 4 functionals span 0.94 eV (79% of r²SCAN+rVV10's value), and agree on the sign.", "top_over_the_free_atom": "The 4 functionals span 1.94 eV (27% of r²SCAN+rVV10's value), and agree on the sign."}, "rates": {"about": "log₁₀ of the passages a second of an atom at the upper landing, by Arrhenius's law with an assumed, and not calculated, attempt frequency of 10¹³ per second. It leaves out getting away on the far side, and the atom's leaving by easier ways.", "at_100_C": {"r²SCAN+rVV10": -99.9, "HSE06+rVV10": -111.1, "rev-vdW-DF2": -97.6, "RPBE": -94.0, "spread_in_decades": 17.2}, "at_400_C": {"r²SCAN+rVV10": -49.6, "HSE06+rVV10": -55.8, "rev-vdW-DF2": -48.3, "RPBE": -46.3, "spread_in_decades": 9.5}}, "landing_from_above": {"height_A": 1.52, "nearest_neighbours_A": {"C": [2.09, 2.09, 2.09, 2.09, 2.09, 2.09]}, "guest_hirshfeld_moment_muB": 0.0, "guest_bader_charge_e": 0.49, "largest_move_of_a_sheet_atom_A": 0.03, "cell_moment_muB": {"r²SCAN+rVV10": 0.0, "HSE06+rVV10": 0.0, "rev-vdW-DF2": 0.0, "RPBE": 0.0}, "work_function_of_the_upper_face_eV": 3.87}, "top_of_the_path": {"height_A": 0.0, "nearest_neighbours_A": {"C": [1.82, 1.82, 1.82, 1.82, 1.98, 1.98]}, "guest_hirshfeld_moment_muB": 0.0, "guest_bader_charge_e": 0.79, "sheet_bonds_opened": ["C–C from 1.42 to 2.70 Å", "C–C from 1.42 to 2.70 Å"], "largest_move_of_a_sheet_atom_A": 1.14, "cell_moment_muB": {"r²SCAN+rVV10": 0.0, "HSE06+rVV10": 2.0, "rev-vdW-DF2": 0.0, "RPBE": 0.0}, "about_the_moments": "On so coarse a k-mesh a hybrid can give a sheet with little or no gap a false moment.", "work_function_of_the_upper_face_eV": 4.67, "energy_of_bending_the_sheet_alone_eV": 13.56}, "path": {"about": "From above to below, in r²SCAN+rVV10, without the finer mesh. Energies count from the landing from above, and the images' include the smearing's entropy.", "steps": [{"minimum_eV": 0.0, "height_A": 1.52, "nearest_neighbours_A": {"C": [2.09, 2.09, 2.09, 2.09, 2.09, 2.09]}}, {"hop": "climbed", "top_eV": 8.36, "images_height_A": [1.52, 1.51, 1.48, 0.95, 0.0, -1.04, -1.47, -1.52, -1.52], "images_eV": [0.0, 0.26, 1.22, 7.41, 8.36, 6.94, 1.3, 0.16, 0.0], "images_cell_moment_muB": [0.0, 0.0, 0.0, 0.0, 0.0, 0.0, 0.0, 0.0, 0.0]}, {"minimum_eV": 0.0, "height_A": -1.52, "nearest_neighbours_A": {"C": [2.09, 2.09, 2.09, 2.09, 2.09, 2.09]}}]}, "structures": {"about": "Cartesian positions in Å, from r²SCAN+rVV10, of the guest and of 24 of the sheet's atoms about its way.", "cell": [[14.728, 0.0, 0.0], [-7.364, 12.755, 0.0], [0.0, 0.0, 14.0]], "empty": ["C 0.00 1.42 0.00", "C 1.23 0.71 0.01", "C -1.23 3.54 0.00", "C 0.00 2.83 0.00", "C 2.45 -2.83 0.00", "C 1.23 -0.71 0.01", "C 2.45 -1.42 0.01", "C 2.45 1.42 0.01", "C 3.68 0.71 0.01", "C 1.23 3.54 0.00", "C 2.45 2.83 0.01", "C 3.68 -0.71 0.01", "C -3.68 0.71 0.00", "C -2.45 -2.83 0.00", "C -1.23 -3.54 0.00", "C -3.68 -0.71 0.00", "C -2.45 -1.42 0.00", "C -2.45 1.42 0.00", "C -1.23 0.71 0.00", "C -2.45 2.83 -0.01", "C 0.00 -2.83 0.01", "C 1.23 -3.54 0.00", "C -1.23 -0.71 0.00", "C 0.00 -1.42 0.01"], "landing_from_above": ["Ni 0.00 0.00 1.51", "C 0.00 1.43 -0.01", "C 1.24 0.72 -0.01", "C -1.23 3.55 0.01", "C 0.00 2.85 0.01", "C 2.46 -2.84 0.00", "C 1.24 -0.72 -0.01", "C 2.47 -1.43 0.00", "C 2.47 1.43 0.00", "C 3.69 0.71 0.00", "C 1.23 3.55 0.00", "C 2.46 2.84 0.00", "C 3.69 -0.71 0.00", "C -3.69 0.71 0.02", "C -2.46 -2.84 0.00", "C -1.23 -3.55 0.00", "C -3.69 -0.71 0.01", "C -2.47 -1.43 0.01", "C -2.47 1.43 0.01", "C -1.24 0.72 -0.01", "C -2.46 2.84 0.01", "C 0.00 -2.85 0.00", "C 1.23 -3.55 0.00", "C -1.24 -0.72 -0.01", "C 0.00 -1.43 -0.01"], "top_of_the_path": ["Ni 0.00 0.00 0.00", "C -0.15 1.50 1.02", "C 1.38 0.62 -1.02", "C -1.27 3.57 0.54", "C -0.04 2.83 0.60", "C 2.52 -2.89 -0.55", "C 1.42 -0.82 -1.11", "C 2.59 -1.50 -0.71", "C 2.47 1.38 -0.61", "C 3.73 0.69 -0.54", "C 1.21 3.48 0.18", "C 2.41 2.79 -0.19", "C 3.76 -0.74 -0.55", "C -3.76 0.74 0.55", "C -2.41 -2.79 0.18", "C -1.21 -3.48 -0.19", "C -3.73 -0.69 0.54", "C -2.47 -1.38 0.60", "C -2.59 1.50 0.71", "C -1.42 0.82 1.11", "C -2.52 2.89 0.55", "C 0.04 -2.83 -0.61", "C 1.27 -3.57 -0.54", "C -1.38 -0.62 1.02", "C 0.15 -1.50 -1.02"]}, "run_times": ["relaxation with r²SCAN+rVV10 in our DFT code (2 atoms): 4 s on 8 vCPUs (AMD EPYC).", "starting structures, relaxed by the learned potential PET-MAD-S 1.6 (72 atoms): 62 s on 4 vCPUs (AMD EPYC).", "r²SCAN+rVV10 relaxations in our DFT code, with searches for lower electronic states, 6 runs (72 to 73 atoms): 69 to 222 s each on 16 vCPUs (AMD EPYC).", "a search for resting places and paths, by the learned potential PET-MAD-S 1.6 (73 atoms): 514 s on 8 vCPUs (Intel Xeon).", "r²SCAN+rVV10 climbing elastic band in our DFT code, with a search for lower electronic states at its top, 2 runs (73 atoms): 509 to 1,464 s each on 16 vCPUs (AMD EPYC).", "single points in our DFT code, with searches for lower electronic states, by r²SCAN+rVV10, rev-vdW-DF2, RPBE, 4 runs (1 to 73 atoms): 107 to 406 s each on 16 vCPUs (AMD EPYC).", "HSE06+rVV10 single point in our DFT code, started from r²SCAN+rVV10's, with searches for lower electronic states, 4 runs (1 to 73 atoms): 30 to 73 s each on one H200.", "single points in our DFT code, with searches for lower electronic states, by r²SCAN+rVV10 (72 atoms): 135 s on 16 vCPUs (AMD EPYC).", "r²SCAN+rVV10 relaxation of the solid metal in our DFT code (1 atoms): 8 s on 8 vCPUs (AMD EPYC)."]}